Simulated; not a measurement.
{"formula": "BaCuCl3", "space_group": "P2_1/c", "property": "relaxed structure and formation energy", "method": {"name": "r²SCAN+rVV10", "program": "dft", "known_error": "On compounds with a large volume per atom in our tests, it missed measured formation enthalpies by 0.06 eV per atom and volumes by 1.7% on average. Its competing phases and elements may have used any of our builds. Put on one zero, their energies agreed within 0.13 meV per atom in nine of ten, but about one magnetic run in fifty ended in another state."}, "notes": ["A learned potential took the relaxation's first steps, and DFT finished it. No distortion of lower symmetry was looked for, except any that an order of spins or orbitals brings, so the crystal may be unstable against one.", "The hull is built from a list of measured and predicted phases of these elements, in the same method. Most of those were relaxed by a learned potential and then loosely by DFT, which in a few left the potential's cell as it was.", "In our tests the cohesive energies of 22 transition metals missed by 0.4 eV per atom on average, and a compound carries its elements' errors in proportion.", "A label such as Cl1 counts that element's sites, in the structure's order.", "The formation energy is relative to bcc Ba, fcc Cu and Cl₂ molecules.", "Our list of phases has no other structure of this formula, so none was compared.", "r²SCAN binds monovalent Cu in halides too weakly against divalent Cu and the metal, by 0.3 to 0.5 eV for each Cu atom in our tests against measurement. So it makes the real CuCl, CuBr and CuI unstable, and halides with less Cu too stable.", "r²SCAN+rVV10 puts Cu's and Ag's filled d levels too high, so such a compound's gap is typically 1 to 2 eV too narrow, and can close."], "structure": {"cell": {"a": 6.359, "b": 8.508, "c": 11.396, "beta": 124.07}, "sites": [["Ba", "4e", 0.1753, 0.1137, 0.2482], ["Cu", "4e", 0.145, 0.6209, 0.0629], ["Cl", "4e", 0.0947, 0.1769, 0.9508], ["Cl", "4e", 0.3167, 0.6803, 0.9414], ["Cl", "4e", 0.3442, 0.0328, 0.7488]], "relaxed_in": "r²SCAN+rVV10", "before_relaxation": {"source": "a calculated one from the Alexandria database", "space_group": "P2_1/c", "cell": {"a": 6.814, "b": 8.4, "c": 11.788, "beta": 124.85}, "sites": [["Ba", "4e", 0.1967, 0.1196, 0.2489], ["Cu", "4e", 0.1458, 0.6243, 0.0755], ["Cl", "4e", 0.0988, 0.1808, 0.9459], ["Cl", "4e", 0.2843, 0.6736, 0.9415], ["Cl", "4e", 0.3769, 0.0334, 0.755]]}}, "values": {"formation_energy_eV_per_atom": -2.044, "energy_above_hull_meV_per_atom": 28, "cohesive_energy_eV_per_atom": 4.1, "band_gap_eV": 3.06, "gap_is_direct": true, "least_direct_gap_eV": 3.06, "density_g_per_cm3": 4.0, "volume_Å3_per_atom": 25.54, "magnetic_order": "none", "dimensions_of_bonding": 3, "is_polar": false, "nearest_neighbours_Å": {"Cu–Cl": 2.19, "Ba–Cl": 3.11}, "neighbours": {"Ba": "9 Cl at 3.11 to 3.55 Å", "Cu": "3 Cl (1 at 2.19 and 2 at 2.25 Å) and 1 Cu at 2.59 Å [CuCl₃, with angles of 109, 121 and 122°]", "Cl1": "1 Cu at 2.25 Å and 3 Ba (1 at 3.14 and 2 at 3.18 Å)", "Cl2": "1 Cu at 2.25 Å and 3 Ba (1 at 3.11, 1 at 3.15 and 1 at 3.24 Å)", "Cl3": "1 Cu at 2.19 Å and 3 Ba (1 at 3.19, 1 at 3.28 and 1 at 3.55 Å)"}, "shortest_distances_of_other_pairs_Å": {"Ba–Cu": 3.59}, "lowest_mixture_of_other_formulas": [{"formula": "BaCl2", "space_group": "Pnma", "share_of_atoms": 0.6, "formation_energy_eV_per_atom": -3.03, "structure_is_from": "the Materials Project"}, {"formula": "Cu3Cl4", "space_group": "I-42m", "share_of_atoms": 0.35, "formation_energy_eV_per_atom": -0.725, "structure_is_from": "OQMD"}, {"formula": "Cu", "share_of_atoms": 0.05}], "energy_above_that_mixture_meV_per_atom": 28}, "notes_on_the_results": {"notes": ["Through its 9 Cl, Ba shares faces with 2 Ba, edges with 2 Ba and 3 Cu, and corners with 8 Ba and 3 Cu. Through its 3 Cl, Cu shares edges with 3 Ba, and corners with 3 Ba.", "No moments survive from a start with parallel spins.", "The band gap is direct, at Γ."]}, "run_times": {"relaxation_and_ground_state": ["The learned potential PET-MAD, first guess at the structure, which DFT may not use (20 atoms): 13 s on 4 vCPUs (AMD EPYC).", "r²SCAN+rVV10 single point, 2 runs (20 atoms): 20 s (24 k-points, spin-polarised) and 35 s (72 k-points) on 4 vCPUs.", "r²SCAN+rVV10 relaxation (20 atoms, 24 k-points, 6 steps): 26 s on 4 vCPUs (Intel Xeon 6975P-C).", "r²SCAN+rVV10 single point with band energies, 2 runs (20 atoms, 24 k-points): 33 s (bands at 56 k-points) and 34 s (bands at 5 k-points) on 4 vCPUs (Intel Xeon).", "Together these used 11 vCPU-minutes."]}}